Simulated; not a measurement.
{"formula": "C10H7Br3N2O", "space_group": "P-1", "property": "spin–orbit splittings at the band edges", "method": {"name": "r²SCAN with spin–orbit coupling", "program": "dft", "known_error": "In our tests on 11 semiconductors with no atom heavier than tellurium, r²SCAN's split-off energies were typically 5% under the measured ones (in Carrier and Wei, arXiv:cond-mat/0403409), while its gaps are usually too narrow, and its spin splittings have had only one test against measurement (Sakano et al., arXiv:1205.3005)."}, "notes": ["The bands, and so the gap, were made self-consistent with spin–orbit coupling, with no atom moved.", "The crystal has an inversion, which with time reversal keeps every level twofold, so no band's spins are split.", "Coordinates of k are in the reciprocal axes of the conventional cell.", "The remaining notes are on the crystal's structure and ground state.", "In a crystal of molecules, the gap in r²SCAN+rVV10 was typically 35 to 45% narrower than by G₀W₀ in our tests."], "values": {"r²SCAN_gap_without_the_coupling_eV": 2.35, "r²SCAN_gap_with_the_coupling_eV": 2.35, "valence_top_at": "zone-boundary point k = (0, 0.5, 0)", "conduction_bottom_at": "zone-boundary point k = (0, 0.5, 0.5)", "valence_spin_splitting_meV": 0, "valence_spin_splitting_coefficient_α_eV_Å": 0, "conduction_spin_splitting_meV": 0, "conduction_spin_splitting_coefficient_α_eV_Å": 0}, "structure": {"cell": {"a": 7.439, "b": 7.77, "c": 10.699, "alpha": 86.23, "beta": 88.37, "gamma": 65.81}, "sites": [["C", "2i", 0.0366, 0.1519, 0.3141], ["C", "2i", 0.1092, 0.9125, 0.7145], ["C", "2i", 0.1145, 0.0084, 0.8273], ["C", "2i", 0.1199, 0.7284, 0.5042], ["C", "2i", 0.1327, 0.6311, 0.395], ["C", "2i", 0.2059, 0.1223, 0.2281], ["C", "2i", 0.2709, 0.7894, 0.525], ["C", "2i", 0.2876, 0.597, 0.3132], ["C", "2i", 0.4293, 0.7568, 0.4426], ["C", "2i", 0.4343, 0.6606, 0.3383], ["H", "2i", 0.0199, 0.9497, 0.1177], ["H", "2i", 0.0189, 0.5822, 0.3785], ["H", "2i", 0.1556, 0.1261, 0.8057], ["H", "2i", 0.2621, -0.0101, 0.182], ["H", "2i", 0.2978, 0.5215, 0.2297], ["H", "2i", 0.3232, 0.1415, 0.275], ["H", "2i", 0.4601, 0.1916, 0.5385], ["O", "2i", 0.3878, 0.949, 0.6512], ["N", "2i", 0.034, 0.2392, 0.4163], ["N", "2i", 0.2587, 0.8871, 0.6317], ["Br", "2i", 0.1219, 0.3172, 0.0881], ["Br", "2i", 0.3287, 0.836, 0.9411], ["Br", "2i", 0.3548, 0.3902, 0.7768]], "relaxed_in": "r²SCAN+rVV10", "starting_structure": "a measured one from the Crystallography Open Database"}, "ground_state": {"method": "r²SCAN+rVV10", "program": "dft", "energy_above_hull_meV_per_atom": 363, "magnetic_order": "none"}, "notes_on_the_results": {"notes": ["Without the coupling, neither edge is a threefold level that lies clear of the other bands, so no split-off energy is given."]}, "run_times": {"this_property": ["r²SCAN single point, 2 runs (46 atoms): 12 s (18 k-points) and 26 s (75 k-points) on 16 vCPUs (Intel Xeon).", "r²SCAN single point with band energies, 3 runs (46 atoms, 18 k-points): from 7 s (bands at 30 k-points) to 21 s (bands at 59 k-points) on 16 vCPUs, summing to 49 s.", "r²SCAN+SOC single point with band energies (46 atoms, 18 k-points, with a search for the band edges over many further k-points): 34 s on 16 vCPUs (Intel Xeon).", "Together these used 32 vCPU-minutes."]}}